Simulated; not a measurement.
{"formula": "Hg2Cd2ZnSe5", "space_group": "I-4m2", "property": "refractive index and optical absorption", "method": {"name": "r²SCAN+rVV10 by independent particles, moved to HSE06's gap, without excitons, local fields, phonons or spin–orbit coupling", "program": "dft", "known_error": "In our tests on 54 crystals with direct gaps over 1.2 eV, it missed the refractive index measured below the gap by 3% on average, while Abbe numbers were about a quarter too high, and absorption near the edge was often only half the measured."}, "notes": ["The remaining notes are on the crystal's structure and ground state.", "The ground state's two gaps alone don't show whether spin–orbit coupling has inverted the bands."], "caution": "Some of these results are doubtful; see the notes after them.", "structure": {"cell": {"a": 4.239, "c": 30.427}, "sites": [["Hg", "4e", 0, 0, 0.1977], ["Cd", "4e", 0, 0, 0.406], ["Zn", "2a", 0, 0, 0], ["Se", "2c", 0, 0.5, 0.25], ["Se", "4f", 0, 0.5, 0.0424], ["Se", "4f", 0, 0.5, 0.6452]], "relaxed_in": "r²SCAN+rVV10", "starting_structure": "a calculated one, made by putting other elements into a structure from the Materials Project or the Crystallography Open Database and relaxing it with the learned potential PET-OMat"}, "values": {"refractive_index_at_long_wavelengths": 2.84, "electronic_permittivity": 8.06, "refractive_index_at_589_nm": 2.82, "refractive_index_at_589_nm_by_polarisation": {"across c": 2.76, "along c": 2.96}, "birefringence_at_long_wavelengths": 0.042, "birefringence_at_589_nm": 0.201, "abbe_number": null, "onset_of_direct_absorption_at_1_per_μm_eV": 0.82, "onset_above_band_gap_eV": 0.03, "onset_of_direct_absorption_at_10_per_μm_eV": 2.05, "direct_absorption_at_589_nm_per_μm": 11, "efficiency_of_an_ideal_solar_cell_0.5_μm_thick_by_direct_absorption_percent": 24.5}, "ground_state": {"method": "r²SCAN+rVV10", "program": "dft", "energy_above_hull_meV_per_atom": 23, "magnetic_order": "none"}, "notes_on_the_results": {"notes": ["Every transition is moved up by 0.50 eV, which makes the least direct gap 0.78 eV, as in HSE06. That is also its band gap.", "The transition across r²SCAN+rVV10's least direct gap, at Γ, is allowed: its Kane energy 2|p|²/m is 5.51 eV, as a mean over polarisations (8.3 across c and 0.00 along c). That is summed over the 2 transitions within about 0.03 eV of the lowest.", "Some polarisation reaches 1 per μm at 0.80 eV, and at 0.98 eV all of them do, a spread of 0.18 eV. By axis, it is first reached at 0.80 eV across c and 0.98 eV along c.", "Up to 8 eV, the mean ε₂, smoothed, has peaks of 6.8 at 3.6 eV, 10 at 6.1 eV and 8.0 at 7.6 eV.", "Light of 589 nm lies above the direct gap, so the index there is the real part of a complex one, which we haven't tested and which can change fast with the wavelength. The mean index rises by 0.0280 from 656 to 486 nm, for an Abbe number of 65.0, which doesn't count, since the crystal absorbs at or near those wavelengths.", "Sunlight (AM1.5G) offers 55.7 mA/cm² above the band gap of 0.78 eV, of which a film 500 nm thick on a mirror, with no reflection at its front, absorbs 53.4. With only the radiative loss of a perfect absorber with that gap, a film's efficiency would be 24.5%. That is as uncertain as the absorption near the edge.", "The shift exceeds the gap that it corrects, so the strength of the absorption near the edge is uncertain. If p, d or f levels of Hg form a band edge, spin–orbit coupling mixes them, which can shrink the spread between polarisations.", "Spin–orbit coupling, which is left out, narrows the least direct gap by 0.12 eV, and may move the onsets by as much.", "The onsets share the error of HSE06's gap. In our tests on 27 semiconductors to which it gave under 1 eV, HSE06 missed the measured gap by 0.2 eV on average.", "The remaining notes are on the crystal's structure and ground state.", "In r²SCAN+rVV10, a gap as narrow as this crystal's is often half the real one, or less."]}, "run_times": {"this_property": ["HSE06 single point (10 atoms, 81 k-points): 27 s on 16 vCPUs (AMD EPYC).", "HSE06 single point with band energies (10 atoms, 81 k-points, bands at 3 k-points): 97 s on 16 vCPUs (Intel Xeon).", "r²SCAN+rVV10 single point with independent-particle optics, 2 runs (10 atoms, 144 k-points): 60 s (1 k-point for the optics, 14 empty bands) and 12 min (50 empty bands) on 4 vCPUs (AMD EPYC).", "Together these used 86 vCPU-minutes."]}}